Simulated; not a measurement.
{"formula": "CaSc2O4", "space_group": "Pnma", "property": "quasiparticle band gap", "method": {"name": "G₀W₀ from r²SCAN, without phonons or spin–orbit coupling", "program": "dft", "known_error": "In our tests on 25 oxides such as SnO₂, CaO and LaAlO₃, G₀W₀ from r²SCAN missed 12 measured band gaps by 0.4 eV on average, either way, and lay 0.3 above 13 edges of absorption."}, "notes": ["Excitons absorb light below this gap: by some tens of meV in a covalent semiconductor, by up to several tenths of an eV in an oxide, and by 1 to 4 eV where molecular ions or separate groups, such as NO₂⁻ or VO₄³⁻, hold them.", "The DFT code gives the quasiparticle levels, and our own scripts extrapolate them in plane waves and k-points and interpolate them onto a denser mesh of k-points."], "values": {"band_gap_eV": 6.08, "gap_type": "direct", "valence_top_at": "Γ", "conduction_bottom_at": "Γ", "least_direct_gap_eV": 6.08, "numerical_error_eV": 0.08, "quasiparticle_weight_at_valence_top": 0.77, "quasiparticle_weight_at_conduction_bottom": 0.81, "gap_between_the_same_states_in_r²SCAN_eV": 4.03, "gap_between_the_same_states_with_bare_exchange_eV": 15.1}, "structure": {"cell": {"a": 9.44, "b": 3.138, "c": 11.095}, "sites": [["Ca", "4c", 0.2443, 0.25, 0.1527], ["Sc", "4c", 0.0701, 0.25, 0.3876], ["Sc", "4c", 0.0802, 0.25, 0.893], ["O", "4c", 0.08, 0.25, 0.5756], ["O", "4c", 0.2923, 0.25, 0.8281], ["O", "4c", 0.3765, 0.25, 0.524], ["O", "4c", 0.4781, 0.25, 0.284]], "relaxed_in": "r²SCAN", "starting_structure": "a measured one from the Crystallography Open Database"}, "ground_state": {"method": "r²SCAN", "program": "dft", "energy_above_hull_meV_per_atom": 0, "band_gap_eV": 4.03, "magnetic_order": "none"}, "notes_on_the_results": {"notes": ["On 24 k-points, with the screening and the empty bands cut off at 100 eV, G₀W₀'s gap is an unconverged 5.74 eV. Extrapolating the mesh, from 10 and 24 points, changes that by +0.01 eV. Extrapolating the basis, by runs with harder PAW files and cutoffs of up to 260 eV on a coarser mesh, and by a remainder that is fitted to higher cutoffs in small cells, changes it by +0.33 eV. The numerical error is about ±0.08 eV, mostly from the basis."]}, "run_times": {"this_property": ["G₀W₀@r²SCAN quasiparticle energies with their ground state, 3 runs (28 atoms): from 51 s (3 k-points, 915 bands, 105 eV screening cutoff) to 4.1 min (10 k-points, 858 bands, 100 eV screening cutoff) on 4 vCPUs (AMD EPYC), summing to 5.8 min.", "G₀W₀@r²SCAN quasiparticle energies with their ground state, 2 runs (28 atoms): 33 s (3 k-points, 1,693 bands, 165 eV screening cutoff) and 2.2 min (24 k-points, 858 bands, 100 eV screening cutoff) on 16 vCPUs (AMD EPYC).", "G₀W₀@r²SCAN quasiparticle energies with their ground state (28 atoms, 3 k-points, 3,240 bands, 260 eV screening cutoff): 92 s on 60 vCPUs (Intel Xeon).", "r²SCAN single point with band energies (28 atoms, 32 k-points, bands at 9 k-points): 27 s on 4 vCPUs (AMD EPYC).", "Together these used 2.7 vCPU-hours."]}}